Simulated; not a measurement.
{"material": "amorphous SiO₂/largely crystalline HfO₂ with an oxide layer of 75% In and 25% Ti", "family": "dipole layers between amorphous silica and largely crystalline hafnia", "design": {"dopant": "In", "codopant": "Ti", "share": 25}, "added_cations_1e14_per_cm2": {"In": 5.44, "Ti": 1.81}, "method": "Learned potentials made this structure. NEP89 quenched the two films, and PET-MAD relaxed them, and then, with every mass set to 25 u, melted the middle of the stack at 5000 K, held it at 3200 K for 4.5 ps, cooled it to 1400 K in 9 ps and then to 100 K, and relaxed it. r²SCAN at 500 eV (PAW, Γ point, dipole correction) then relaxed it for up to 12 steps, towards 0.12 eV/Å. Atoms tagged 0 stayed where the potentials put them, and those tagged 2 moved as one body. The undoped stacks' and crystalline oxides' values were calculated beforehand in the DFT code, with the same PAW files. A threshold shift is the vacuum step of a blank, which is the same stack with a layer of HfO₂, less this stack's.", "check_against_measurements": "This method missed its check: for six elements, differences between mean shifts were 0.32 V off, where 0.25 was allowed and predicting no change gives 0.44. That supports a large change's direction, and not its size. The other quantities are unchecked. No measured shift was compared for In. Measured with Ti alone, in other stacks: about +0.25 V for 1 nm of its oxide (Maeng et al., Applied Physics Letters 96, 082905, 2010).", "limits": "There is no silicon channel, gate metal or fixed charge, and the layer was put at the interface by hand. The potentials have no explicit long-range electrostatics. PET-MAD's energies favour large dipoles more than r²SCAN's do, so it probably exaggerates differences between layers. The slab's free faces can set its gap. The melt's height is fixed by an assumed volume for each oxide, which the added thickness mostly repeats.", "note": "This is one small glass. Its step scatters from glass to glass by 0.6 to 1.2 V, depending on the layer, so only the mean of many is a prediction. A state's shares are as the DFT code divides it among the atoms, and another division would give other shares.", "zero_of_the_shifts": "The blank only adds HfO₂ to HfO₂, which should shift nothing, yet its vacuum step lies 0.26 ± 0.05 V from that of the stack with no layer, for an unknown cause. So the zero of these shifts is unsure by about that much, and those from the blank were mostly more negative than the measured ones. This layer's mean shift is negative from the blank and positive from the stack with no layer, so the calculation doesn't show which way it moves a threshold.", "threshold_shift_of_all_cells_V": {"mean": -0.043, "standard_error": 0.065, "cells": 127, "mean_from_the_stack_with_no_layer": 0.22}, "r2SCAN": {"vacuum_step_hafnia_less_silica_eV": -2.116, "slab_gap_eV": 3.282, "highest_filled_state_shares": {"Si": 0.03, "O": 0.96, "Hf": 0.0, "Ti": 0.0, "In": 0.01}, "lowest_empty_state_shares": {"Si": 0.03, "O": 0.49, "Hf": 0.04, "Ti": 0.11, "In": 0.32}, "threshold_shift_V": 0.333, "largest_force_left_eV_per_angstrom": 0.069, "dopants": {"In": {"effective_coordination_number": 4.83, "oxygen_bond_angstrom": 2.139, "share_of_its_oxygens_on_Si": 0.5, "share_of_its_oxygens_on_Hf": 0.5}, "Ti": {"effective_coordination_number": 5.37, "oxygen_bond_angstrom": 1.934, "share_of_its_oxygens_on_Si": 0.09, "share_of_its_oxygens_on_Hf": 0.91}}, "Si_O_Si_bridges": 41, "oxygens_on_one_Si": 14, "O_O_bonds": 0}, "structure_from_the_learned_potentials": {"cell_angstrom": [10.5, 10.5, 29.0], "elements": "Si Si Si O O Si O Si O O O O O Si O Si O Si O O O Si O O Si O O O O O Si Si Si O Si Si O Si O O O O Si O Si O O O O O Si Si O O O Si Si O O O Si O O Si O O O O O O O O O O Hf O Hf Hf Hf O O Hf O O O O O O Hf Hf O Hf Hf O O Hf Hf O O Hf Hf Hf O O O Hf O Hf O Hf Hf O O O O O Hf O O Hf O O O O O O O O O O Hf O O O O O Hf O O Hf O O O Hf O Ti O In In O In O O O Ti O O In O In O O O O In", "tags": "011111111000010101011101111100100011001111100111110000000001000010010111211122221121122112212122121221212111221211121122111121211211222121222221111111111111111111111", "positions_angstrom": [[6.223, 4.49, 6.649], [6.295, 4.572, 9.725], [8.341, 2.532, 10.844], [4.258, 2.951, 12.29], [10.458, 9.202, 11.555], [1.154, 5.524, 11.014], [0.896, 4.969, 9.511], [7.041, 4.657, 15.241], [10.434, 5.273, 12.015], [4.187, 0.811, 5.999], [7.568, 8.087, 6.1], [6.368, 3.982, 8.177], [7.666, 4.291, 5.901], [4.897, 7.176, 12.398], [9.73, 7.758, 7.582], [4.758, 1.406, 12.124], [4.166, 2.169, 8.193], [7.424, 9.636, 16.585], [9.373, 4.705, 7.836], [8.792, 2.527, 12.433], [6.216, 1.16, 12.69], [2.974, 9.522, 12.642], [4.89, 8.663, 6.454], [9.988, 7.814, 13.816], [10.498, 9.288, 13.214], [6.896, 6.062, 10.112], [9.622, 10.472, 13.97], [6.728, 9.116, 10.598], [3.679, 10.112, 8.292], [10.27, 10.38, 7.309], [7.281, 10.289, 9.577], [9.988, 9.17, 8.323], [6.169, 7.696, 6.909], [6.127, 0.39, 8.474], [6.259, 7.604, 10.09], [4.028, 4.427, 11.673], [9.416, 6.224, 5.552], [9.2, 7.764, 6.047], [9.59, 3.116, 10.003], [2.446, 4.714, 11.554], [6.411, 7.513, 12.781], [2.534, 9.452, 11.077], [1.206, 8.696, 10.551], [8.571, 9.499, 9.0], [10.389, 3.931, 8.848], [4.8, 7.427, 10.779], [7.916, 1.049, 10.38], [7.091, 3.526, 10.66], [1.414, 7.116, 10.816], [6.607, 9.19, 17.978], [9.216, 4.729, 6.206], [3.746, 9.859, 6.672], [6.428, 7.874, 8.533], [5.076, 3.48, 6.044], [2.205, 9.547, 6.132], [0.645, 10.102, 5.976], [0.906, 2.618, 6.306], [0.977, 9.071, 8.943], [0.717, 1.18, 5.504], [4.745, 4.527, 10.218], [3.995, 2.358, 6.573], [5.842, 6.102, 6.611], [2.51, 2.918, 6.181], [4.596, 0.791, 8.955], [4.582, 0.996, 10.543], [0.59, 2.769, 7.926], [10.373, 3.712, 5.63], [3.835, 8.212, 13.086], [10.183, 8.895, 5.281], [6.618, 3.11, 14.982], [7.456, 8.316, 15.696], [4.58, 5.599, 12.67], [9.725, 4.594, 21.897], [3.764, 5.032, 17.414], [7.368, 4.741, 18.474], [0.939, 8.918, 15.947], [0.976, 0.459, 22.19], [6.225, 8.367, 23.287], [2.721, 3.121, 23.289], [6.225, 9.841, 21.898], [1.57, 3.968, 17.34], [9.659, 2.585, 19.695], [6.224, 1.869, 21.704], [0.767, 0.569, 20.124], [4.501, 0.659, 20.079], [4.473, 1.824, 23.662], [0.975, 1.829, 23.662], [5.929, 3.52, 17.935], [6.699, 7.718, 19.545], [9.724, 3.123, 23.289], [2.726, 9.844, 21.904], [9.974, 6.678, 19.231], [6.222, 3.12, 23.289], [10.26, 6.329, 17.247], [0.975, 7.077, 23.663], [9.728, 8.372, 23.291], [4.53, 6.769, 16.657], [2.725, 1.871, 21.704], [9.658, 2.62, 15.123], [4.474, 0.457, 22.189], [4.472, 5.706, 22.183], [5.803, 2.296, 19.613], [6.228, 7.118, 21.7], [4.828, 8.489, 19.661], [7.97, 1.824, 23.66], [2.44, 9.432, 17.065], [2.715, 7.401, 17.774], [2.497, 1.342, 19.313], [7.976, 7.074, 23.656], [0.974, 5.71, 22.186], [9.872, 9.956, 19.022], [0.971, 4.271, 23.716], [9.524, 4.537, 18.789], [3.856, 2.984, 19.465], [2.966, 6.297, 15.349], [4.473, 4.265, 23.71], [10.104, 4.069, 16.814], [1.23, 5.887, 19.995], [9.731, 1.873, 21.706], [2.725, 8.37, 23.289], [8.104, 5.212, 14.099], [7.638, 3.239, 19.86], [0.673, 4.842, 15.066], [7.93, 6.049, 20.026], [7.973, 4.267, 23.712], [6.052, 1.019, 18.161], [9.727, 9.844, 21.902], [8.654, 8.322, 19.304], [8.533, 0.67, 19.924], [6.224, 4.591, 21.897], [2.774, 7.746, 19.729], [9.697, 2.246, 17.716], [4.476, 7.072, 23.656], [2.723, 7.121, 21.702], [9.735, 7.123, 21.703], [6.171, 6.437, 18.128], [7.973, 5.706, 22.185], [0.694, 8.344, 19.381], [2.722, 4.593, 21.901], [7.974, 0.456, 22.189], [4.477, 9.514, 23.714], [7.973, 9.516, 23.715], [0.977, 9.519, 23.719], [2.666, 4.556, 19.141], [3.721, 0.416, 12.927], [2.706, 4.471, 15.927], [2.851, 9.702, 19.041], [5.281, 2.079, 16.376], [0.81, 6.958, 15.475], [5.871, 5.737, 15.472], [9.863, 4.049, 13.487], [8.934, 10.037, 17.135], [8.063, 4.657, 16.566], [4.405, 8.89, 16.721], [4.887, 10.031, 18.428], [3.666, 3.091, 15.469], [1.247, 3.018, 19.662], [7.737, 1.466, 13.988], [1.022, 0.398, 17.627], [7.941, 7.334, 14.016], [3.641, 0.806, 17.406], [6.878, 0.456, 15.724], [1.594, 9.501, 13.52], [3.974, 5.898, 20.007], [10.223, 0.74, 15.994]]}, "structure_after_r2SCAN": {"cell_angstrom": [10.5, 10.5, 29.0], "elements": "Si Si Si O O Si O Si O O O O O Si O Si O Si O O O Si O O Si O O O O O Si Si Si O Si Si O Si O O O O Si O Si O O O O O Si Si O O O Si Si O O O Si O O Si O O O O O O O O O O Hf O Hf Hf Hf O O Hf O O O O O O Hf Hf O Hf Hf O O Hf Hf O O Hf Hf Hf O O O Hf O Hf O Hf Hf O O O O O Hf O O Hf O O O O O O O O O O Hf O O O O O Hf O O Hf O O O Hf O Ti O In In O In O O O Ti O O In O In O O O O In", "tags": "011111111000010101011101111100100011001111100111110000000001000010010111211122221121122112212122121221212111221211121122111121211211222121222221111111111111111111111", "positions_angstrom": [[6.223, 4.49, 6.649], [6.286, 4.573, 9.718], [8.328, 2.523, 10.798], [4.253, 2.957, 12.271], [10.47, 9.179, 11.506], [1.163, 5.531, 10.976], [0.912, 4.974, 9.476], [7.089, 4.536, 15.084], [10.416, 5.305, 11.952], [4.187, 0.811, 5.999], [7.568, 8.087, 6.1], [6.368, 3.982, 8.177], [7.666, 4.291, 5.901], [4.875, 7.182, 12.348], [9.73, 7.758, 7.582], [4.738, 1.409, 12.105], [4.166, 2.169, 8.193], [7.485, 9.49, 16.438], [9.373, 4.705, 7.836], [8.802, 2.468, 12.372], [6.194, 1.126, 12.642], [2.971, 9.537, 12.612], [4.89, 8.663, 6.454], [10.018, 7.755, 13.719], [10.504, 9.239, 13.155], [6.881, 6.061, 10.119], [9.605, 10.406, 13.901], [6.727, 9.116, 10.595], [3.679, 10.112, 8.292], [10.27, 10.38, 7.309], [7.274, 10.279, 9.56], [9.988, 9.17, 8.323], [6.169, 7.696, 6.909], [6.127, 0.39, 8.474], [6.25, 7.606, 10.087], [4.012, 4.426, 11.644], [9.416, 6.224, 5.552], [9.2, 7.764, 6.047], [9.591, 3.123, 9.999], [2.424, 4.689, 11.542], [6.398, 7.504, 12.717], [2.543, 9.467, 11.052], [1.23, 8.687, 10.525], [8.571, 9.499, 9.0], [10.389, 3.931, 8.848], [4.768, 7.443, 10.734], [7.907, 1.046, 10.345], [7.084, 3.526, 10.653], [1.472, 7.114, 10.801], [6.654, 9.05, 17.827], [9.216, 4.729, 6.206], [3.746, 9.859, 6.672], [6.428, 7.874, 8.533], [5.076, 3.48, 6.044], [2.205, 9.547, 6.132], [0.645, 10.102, 5.976], [0.906, 2.618, 6.306], [0.977, 9.071, 8.943], [0.717, 1.18, 5.504], [4.733, 4.525, 10.195], [3.995, 2.358, 6.573], [5.842, 6.102, 6.611], [2.51, 2.918, 6.181], [4.596, 0.791, 8.955], [4.55, 0.991, 10.537], [0.59, 2.769, 7.926], [10.373, 3.712, 5.63], [3.832, 8.227, 13.057], [10.183, 8.895, 5.281], [6.681, 2.983, 14.854], [7.532, 8.14, 15.597], [4.552, 5.612, 12.627], [9.751, 4.435, 21.706], [3.797, 4.91, 17.245], [7.391, 4.607, 18.3], [0.931, 8.779, 15.868], [1.002, 0.3, 21.999], [6.251, 8.208, 23.096], [2.747, 2.962, 23.098], [6.251, 9.682, 21.707], [1.615, 3.805, 17.17], [9.679, 2.458, 19.528], [6.25, 1.71, 21.513], [0.791, 0.424, 19.943], [4.538, 0.517, 19.891], [4.499, 1.665, 23.471], [1.001, 1.67, 23.471], [5.954, 3.39, 17.762], [6.722, 7.573, 19.376], [9.75, 2.964, 23.098], [2.752, 9.685, 21.712], [10.006, 6.533, 19.069], [6.248, 2.961, 23.098], [10.307, 6.184, 17.093], [1.001, 6.918, 23.472], [9.754, 8.213, 23.1], [4.58, 6.638, 16.493], [2.751, 1.712, 21.513], [9.746, 2.557, 15.009], [4.5, 0.298, 21.998], [4.498, 5.547, 21.991], [5.83, 2.154, 19.426], [6.254, 6.959, 21.509], [4.855, 8.354, 19.493], [7.996, 1.666, 23.469], [2.488, 9.316, 16.886], [2.768, 7.274, 17.609], [2.512, 1.208, 19.108], [8.002, 6.915, 23.465], [1.0, 5.552, 21.995], [9.896, 9.801, 18.874], [0.997, 4.112, 23.525], [9.553, 4.404, 18.638], [3.876, 2.834, 19.267], [3.02, 6.172, 15.185], [4.499, 4.106, 23.519], [10.155, 3.96, 16.659], [1.26, 5.736, 19.818], [9.757, 1.714, 21.514], [2.751, 8.211, 23.098], [8.135, 5.107, 13.94], [7.662, 3.101, 19.689], [0.711, 4.757, 14.926], [7.949, 5.904, 19.854], [7.999, 4.108, 23.52], [6.101, 0.878, 17.983], [9.753, 9.685, 21.711], [8.687, 8.174, 19.149], [8.547, 0.509, 19.762], [6.25, 4.432, 21.706], [2.817, 7.625, 19.552], [9.702, 2.116, 17.563], [4.502, 6.913, 23.465], [2.749, 6.962, 21.511], [9.761, 6.964, 21.512], [6.199, 6.301, 17.963], [7.999, 5.547, 21.994], [0.733, 8.197, 19.206], [2.748, 4.434, 21.71], [8.0, 0.297, 21.998], [4.503, 9.355, 23.523], [7.999, 9.357, 23.524], [1.003, 9.36, 23.528], [2.698, 4.413, 18.965], [3.694, 0.437, 12.928], [2.752, 4.348, 15.762], [2.882, 9.575, 18.855], [5.321, 1.948, 16.208], [0.858, 6.844, 15.336], [5.907, 5.599, 15.318], [9.917, 3.968, 13.355], [8.985, 9.914, 16.994], [8.105, 4.544, 16.408], [4.457, 8.76, 16.558], [4.934, 9.894, 18.249], [3.717, 2.97, 15.302], [1.27, 2.881, 19.485], [7.784, 1.334, 13.87], [1.106, 0.314, 17.463], [7.981, 7.222, 13.866], [3.701, 0.676, 17.229], [6.931, 0.291, 15.568], [1.588, 9.509, 13.485], [4.018, 5.746, 19.831], [10.256, 0.678, 15.89]]}, "run_times": ["melt and quench of 2 cells with the learned potential PET-MAD, 64 runs (165 atoms): 2,012 to 5,506 s each on 4 vCPUs (AMD EPYC, Intel Xeon).", "r²SCAN relaxation, 127 runs (165 atoms): 102 to 1,129 s each on 16 vCPUs (AMD EPYC, Intel Xeon).", "HSE06 single point, 4 runs (165 atoms): 474 to 1,427 s each on 16 vCPUs (AMD EPYC, Intel Xeon)."]}